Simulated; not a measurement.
{"formula": "Sr(NO3)2", "space_group": "Fdd2", "property": "relaxed structure and formation energy", "method": {"name": "r²SCAN", "program": "dft", "known_error": "On oxides and halides in our tests, it missed measured formation enthalpies by 0.07 eV per atom and volumes by 1% on average. Its competing phases and elements may have used any of our builds. Put on one zero, their energies agreed within 0.13 meV per atom in nine of ten, but about one magnetic run in fifty ended in another state."}, "notes": ["A learned potential took the relaxation's first steps, and DFT finished it. No distortion of lower symmetry was looked for, except any that an order of spins or orbitals brings, so the crystal may be unstable against one.", "The hull is built from a list of measured and predicted phases of these elements, in the same method. Most of those were relaxed by a learned potential and then loosely by DFT, which in a few left the potential's cell as it was.", "A label such as O1 counts that element's sites, in the structure's order.", "The formation energy is relative to fcc Sr (ferromagnetic in r²SCAN, unlike the real metal; the moments lower that metal by about 8 meV per Sr atom), N₂ molecules and O₂ molecules.", "The gap in r²SCAN is typically 20 to 30% too narrow, by our tests."], "values": {"formation_energy_eV_per_atom": -1.142, "energy_above_hull_meV_per_atom": 29, "cohesive_energy_eV_per_atom": 4.3, "band_gap_eV": 3.92, "gap_is_direct": true, "least_direct_gap_eV": 3.92, "density_g_per_cm3": 2.91, "volume_Å3_per_atom": 13.4, "magnetic_order": "none", "dimensions_of_bonding": 3, "is_polar": true, "nearest_neighbours_Å": {"N–O": 1.23, "Sr–O": 2.6}, "neighbours": {"Sr": "10 O at 2.60 to 2.97 Å", "N": "3 O (1 at 1.23, 1 at 1.25 and 1 at 1.26 Å)", "O1": "1 N at 1.25 Å and 2 Sr at 2.60 and 2.97 Å", "O2": "1 N at 1.26 Å and 2 Sr at 2.61 and 2.66 Å", "O3": "1 N at 1.23 Å and 1 Sr at 2.61 Å"}, "shortest_distances_of_other_pairs_Å": {"Sr–N": 3.26}, "lowest_mixture_of_other_formulas": [{"formula": "N2O4", "space_group": "Im-3", "share_of_atoms": 0.667, "formation_energy_eV_per_atom": -0.176, "structure_is_from": "the Materials Project"}, {"formula": "SrO2", "space_group": "C2/c", "share_of_atoms": 0.333, "formation_energy_eV_per_atom": -2.097, "structure_is_from": "OQMD"}], "energy_above_that_mixture_meV_per_atom": -325}, "measured": ["Measured on Sr(NO3)2 (Pa-3): density 3 g/cm³ (290 K).", "Measured on Sr(NO3)2 (cubic, Pa-3): density 2.989 g/cm³ (single crystal, 293 K).", "Measured on Sr(NO3)2 (cubic, Pa-3): density 2.986 g/cm³ (directly measured density).", "Measured on Sr(NO3)2 (Pa-3): formation enthalpy -978.2 kJ/mol (298 K).", "Measured on Sr(NO3)2 (Pa-3): formation enthalpy -978.6 kJ/mol (298.15 K, National Bureau of Standards Technical Note 270 selected value).", "Measured on Sr(NO3)2 (Pa-3): formation enthalpy -975.9 kJ/mol (298 K).", "Measured on SrN2O6 (Pa-3): volume 13.09 Å³/atom (diffraction).", "Measured on SrN2O6 (Pa-3): volume 13.23 Å³/atom (diffraction)."], "structure": {"cell": {"a": 11.276, "b": 12.289, "c": 6.965}, "sites": [["Sr", "8a", 0, 0, 0], ["N", "16b", 0.0265, 0.215, 0.6307], ["O", "16b", 0.0186, 0.3642, 0.2162], ["O", "16b", 0.0352, 0.1994, 0.1182], ["O", "16b", 0.1235, 0.4601, 0.8096]], "relaxed_in": "r²SCAN", "before_relaxation": {"source": "a calculated one from the Alexandria database", "space_group": "Fdd2", "cell": {"a": 11.429, "b": 12.329, "c": 7.189}, "sites": [["Sr", "8a", 0, 0, 0], ["N", "16b", 0.0274, 0.2151, 0.6297], ["O", "16b", 0.0136, 0.3648, 0.2183], ["O", "16b", 0.0369, 0.1999, 0.1178], ["O", "16b", 0.124, 0.4619, 0.805]]}}, "notes_on_the_results": {"notes": ["Through its 10 O, Sr shares edges with 4 Sr and 2 N, and corners with 6 N. Through its 3 O, N shares an edge with 1 Sr, and corners with 3 Sr.", "The crystal lies 29 meV per atom above another structure of this formula, a measured one (COD 9011344) in space group Pa-3. That structure has a formation energy of −1.171 eV per atom and 13.0 Å³ per atom, and is listed with 36 atoms in its primitive cell. On its own mesh of k-points, that structure's gap is 4.4 eV in r²SCAN.", "The SrO₂ in the mixture lies 9 meV per atom below a measured form, which is in space group I4/mmm (COD 1010114).", "No moments survive from a start with parallel spins.", "The band gap is direct, at a point near k = (0.71, 0, 0). Here k is in the reciprocal axes of the conventional cell."]}, "run_times": {"relaxation_and_ground_state": ["The learned potential PET-MAD, first guess at the structure, which DFT may not use (18 atoms): 19 s on 4 vCPUs (AMD EPYC).", "r²SCAN single point, 2 runs (18 atoms): 18 s (45 k-points, spin-polarised) and 25 s (189 k-points) on 4 vCPUs (AMD EPYC).", "r²SCAN relaxation (18 atoms, 45 k-points, 8 steps): 25 s on 4 vCPUs (AMD EPYC).", "r²SCAN single point with band energies (18 atoms, 45 k-points, bands at 61 k-points): 10 s on 16 vCPUs (AMD EPYC).", "r²SCAN single point with band energies (18 atoms, 45 k-points, bands at 9 k-points): 12 s on 4 vCPUs (AMD EPYC).", "Together these used 9.3 vCPU-minutes."]}}